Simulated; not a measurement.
{"formula": "Na2C3O2", "space_group": "C2/c", "property": "orbital make-up of the electronic states", "method": {"name": "r²SCAN, with Löwdin's projections of the states", "program": "our DFT code", "known_error": "In our tests on 61 crystals, our DFT code and VASP agreed within 0.05 eV on a centre and 1 point on a share nine times in ten, but another choice of orbitals often changes a share by 10 to 60% of itself, and typically moves a centre by 0.1 eV, or by 0.3 for an early metal's d and 0.7 for a metal's p."}, "notes": ["Our DFT code projects the states on free atoms' orbitals, made orthogonal by Löwdin's method, and our own script averages over energy, so counts and shares are approximate.", "A shell's centre is the mean energy of the middle 80% of its filled states, over all its element's atoms, and its marks are the means around their 10% and 90% points. Its count includes its share of the bonds, so a formally empty shell has one too.", "What a shell has below the lowest energy that is counted, as in the 2s bands of N, O and F, is left out, so its count can be short.", "Energies are from the valence-band top, and states are counted down to −12 eV. A shell may have gaps between its marks, so its centre is a mean and needn't be a level. Weight in a distant band can pull a mark far out, and the centre too.", "The shares of the highest filled and the lowest empty state are means over any states that are degenerate with them. Those within 0.3 eV can differ, since a flatter band nearby can outweigh that state.", "The rest of the states lies in shells that aren't named, such as most elements' outer s, or in no orbital, as between the atoms. Most metals' empty p shells aren't projected on, so their neighbours' counts and shares take in part of that weight.", "The remaining notes are on the crystal's structure and ground state.", "The gap in r²SCAN is typically 20 to 30% too narrow, by our tests."], "structure": {"cell": {"a": 9.314, "b": 7.281, "c": 6.322, "beta": 119.44}, "sites": [["Na", "8f", 0.1858, 0.1211, 0.2333], ["C", "4e", 0, 0.495, 0.25], ["C", "4e", 0, 0.6949, 0.25], ["C", "4e", 0, 0.8647, 0.25], ["O", "8f", 0.1376, 0.4147, 0.3331]], "relaxed_in": "r²SCAN", "starting_structure": "a measured one from the Crystallography Open Database"}, "values": {"filled_shells": {"C 2p": {"electrons_per_atom": 2.6, "centre_eV": -2.65, "lower_mark_eV": -9.0, "upper_mark_eV": -0.2}, "O 2p": {"electrons_per_atom": 4.8, "centre_eV": -2.85, "lower_mark_eV": -6.3, "upper_mark_eV": -0.4}}, "shares_within_0.3_eV_of_the_valence_band_top_percent": {"C 2p": 49, "O 2p": 48, "the rest": 3}, "shares_within_0.3_eV_of_the_conduction_band_bottom_percent": {"C 2p": 64, "O 2p": 28, "the rest": 8}, "shares_of_the_highest_filled_state_percent": {"O 2p": 53, "C 2p": 45, "the rest": 2}, "shares_of_the_lowest_empty_state_percent": {"C 2p": 60, "O 2p": 29, "the rest": 10}}, "ground_state": {"method": "r²SCAN", "program": "our DFT code", "energy_above_hull_meV_per_atom": 327, "magnetic_order": "none"}, "run_times": {"this_property": ["Our DFT code, r²SCAN single point with density of states (14 atoms, 5×5×5 k-mesh, 10×10×10 k-mesh for the density of states): 13 s on 16 vCPUs (AMD EPYC)."]}}